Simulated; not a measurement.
{"formula": "LaNiAgSi2", "space_group": "P4/nmm", "property": "electric field gradients and quadrupole couplings", "method": {"name": "r²SCAN", "program": "our DFT code", "known_error": "In our tests on 74 crystals, 83 quadrupole couplings of various elements lay typically 10% from the measured ones, and within 25% four times in five, though small ones can be far off."}, "notes": ["The gradients are for atoms at rest. Vzz is the tensor's principal value of largest size. A coupling is the size of eQVzz/h, for the isotope's tabulated quadrupole moment Q (Stone, IAEA, INDC(NDS)-0833, 2021). A site's number counts its element's sites in the structure's order.", "The gradient at Ni is less sure than the known error says. In our repeats of gradients over 0.3 × 10²¹ V/m² that passed our other checks, our DFT code's and VASP's sizes differed by over a quarter at 17 of 48 sites of Ni and 12 of 44 of Ir, against 4% of all others."], "caution": "Some of these results are doubtful; see the notes after them.", "values": {"sites": {"La": {"Vzz_1e21_V_per_m2": 5.67, "asymmetry": 0.0, "Vzz_axis": "along c (towards a neighbouring Ni)", "isotope": "139La", "quadrupole_coupling_size_MHz": 28.3, "highest_NQR_line_MHz": 6.06}, "Ni": {"Vzz_1e21_V_per_m2": -1.22, "asymmetry": 0.0, "isotope": "61Ni", "quadrupole_coupling_size_MHz": 4.77, "highest_NQR_line_MHz": 2.39}, "Ag": {"Vzz_1e21_V_per_m2": -4.29, "asymmetry": 0.0}, "Si1": {"Vzz_1e21_V_per_m2": -3.53, "asymmetry": 0.0}, "Si2": {"Vzz_1e21_V_per_m2": 0.47, "asymmetry": 0.0}}}, "structure": {"origin_choice": 2, "cell": {"a": 4.202, "c": 10.065}, "sites": [["La", "2c", 0.25, 0.25, 0.266], ["Ni", "2c", 0.25, 0.25, 0.6084], ["Ag", "2a", 0.75, 0.25, 0], ["Si", "2b", 0.75, 0.25, 0.5], ["Si", "2c", 0.25, 0.25, 0.8403]], "relaxed_in": "r²SCAN", "starting_structure": "a guess, made by putting other elements into a known structure and scaling its cell"}, "ground_state": {"method": "r²SCAN", "program": "our DFT code", "energy_above_hull_meV_per_atom": 17, "magnetic_order": "none"}, "notes_on_the_results": {"notes": ["At Ni, Ag, Si1 and Si2, a coarser mesh of k-points may change the gradient by up to a quarter, or by 0.04 × 10²¹ V/m² where it is small."]}, "run_times": {"this_property": ["Our DFT code, r²SCAN single point with electric field gradients (10 atoms, 2,250 k-points): 15 s on 16 vCPUs (AMD EPYC).", "Our DFT code, r²SCAN single point with electric field gradients (10 atoms, 1,024 k-points): 27 s on 4 vCPUs (AMD EPYC).", "Together these used 5.8 vCPU-minutes."]}}